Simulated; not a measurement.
{"series": "on several surfaces: HfCl₄ binds at X–H and loses Cl as HCl", "what_changes": "the surface", "about": "These values are gathered from the members' own records, and the series may have further members that aren't given here. A pair of members is compared in the methods that have both. The methods disagree on it if two put it in opposite orders, each by more than any stated margin, and it's otherwise too close to tell if one is within that margin. Signs are counted likewise. A percentage is null where the mean size is within the margin. Agreement between methods doesn't show that they're right.", "quantities": [{"quantity": "the barrier from the lowest earlier minimum on the surface to the saddle, in eV"}, {"quantity": "the largest rise on the whole way from the reactants to the products, any desorption included, in eV"}, {"quantity": "the saddle's energy from the gas, in eV"}, {"quantity": "the adsorption energy, in eV", "methods_and_checks": [{"for": ["4H-SiC(0001), with one H on each top Si atom", "Ge(100)-(2×1), with one H on each dimer atom", "Ge(111), with one H on each top Ge atom", "Si(100)-(2×1), with one H on each dimer atom", "Si(110), with one H on each top Si atom", "Si(111), with one H on each top Si atom", "Si₀.₅Ge₀.₅(100)-(2×1), with one H on each dimer atom"], "about": "Plane-wave PAW DFT on slabs in the DFT code, with no zero-point terms. A learned potential proposed the structures, r²SCAN+rVV10 converged them, and any other method is a single point on those. This sort of step hasn't been checked against measurements. Where 17 of our saddles' energies from the gas were set against experiments, mostly for small molecules on silicon and metals, r²SCAN+rVV10 was off by 0.38 eV on average (70% of their mean size), and too low in 16. On the same structures the error was 0.30 eV (55%) in rev-vdW-DF2, 0.28 eV (51%) in RPBE. RPBE has no dispersion term, so can put a state that dispersion binds, as it does a large adsorbed molecule, far too high. The methods' agreement is therefore also counted without it."}, {"for": ["4H-SiC(0001), with one OH on each top Si atom", "AlN(10-10), with one NH₂ on each top Al and one H on each top N", "AlN(10-10), with one OH on each top Al and one H on each top N", "GaAs(110), with one OH on each top Ga and one H on each top As", "GaN(0001), with OH on three in four of the top Ga atoms and H₂O on the rest", "GaN(10-10), with one NH₂ on each top Ga and one H on each top N", "Ge(100)-(2×1), with one OH and one H on each dimer, and every OH on the same side of the row", "Ge(100)-(2×1), with one SH and one H on each dimer, and every SH on the same side of the row", "Si(100)-(2×1), with one NH₂ and one H on each dimer, and every NH₂ on the same side of the row", "Si(100)-(2×1), with one OH and one H on each dimer, and every OH on the same side of the row", "Si(111), with one OH on each top Si atom", "Si₀.₅Ge₀.₅(100), with OH on each dimer's Si and H on its Ge, on alternate sides of the row", "TiN(111), with a full layer of NH in the places of the next N", "TiN(111), with a full layer of O in the places of the next N, and H on one O in three", "aminated monoclinic HfO₂(001), with 3.8 bridging NH₂ and 3.8 bridging OH per nm²", "amorphous Al₂O₃ with 7.2 OH per nm²", "amorphous HfO₂ with 6.7 OH per nm²", "amorphous InGaZnO₄ with 6.9 OH per nm²", "amorphous SiO₂ with 4.1 OH per nm²", "amorphous Si₃N₄ with 4.3 NH₂ and 4.3 NH per nm²", "dried amorphous SiO₂, with strained, exposed Si and 1.4 free OH per nm²", "hydroxylated MgO(111), with 13.1 bridging OH per nm²", "hydroxylated anatase TiO₂(001), with 4.7 terminal OH per nm²", "hydroxylated bixbyite In₂O₃(111), with 3.4 bridging OH per nm²", "hydroxylated bixbyite Y₂O₃(111), with 3.1 bridging OH per nm²", "hydroxylated hexagonal La₂O₃(0001), with 10.0 OH per nm²", "hydroxylated monoclinic HfO₂(-111), with 2.3 terminal OH and 2.3 bridging OH per nm²", "hydroxylated monoclinic HfO₂(001), with 7.6 bridging OH per nm²", "hydroxylated monoclinic ZrO₂(-111), with 4.5 bridging OH per nm²", "hydroxylated monoclinic ZrO₂(001), with 7.5 bridging OH per nm²", "hydroxylated rutile SnO₂(110), with 4.7 terminal OH and 4.7 bridging OH per nm²", "hydroxylated wurtzite ZnO(0001), with 5.6 bridging OH per nm²", "hydroxylated α-Al₂O₃(0001), with 15.3 bridging OH per nm²", "hydroxylated α-Al₂O₃(1-102), with 4.1 terminal OH and 4.1 bridging OH per nm²", "hydroxylated β-Ga₂O₃(010), with 5.8 terminal OH and 5.8 bridging OH per nm²", "zinc-blende ZnS(110), with one H₂S for each top Zn, a third of them split into SH and H", "α-cristobalite SiO₂(101) with 2.4 OSiMe₃ and 2.4 OH per nm²", "α-cristobalite SiO₂(101) with 4.9 NH₂ per nm²", "α-cristobalite SiO₂(101) with 4.9 single silanols per nm²", "α-quartz SiO₂(0001) with 9.7 geminal silanols per nm²", "α-quartz SiO₂(10-10) with 7.6 vicinal silanols per nm²", "β-Si₃N₄(0001) with 6.0 NH₂ and 6.0 NH per nm²", "β-Si₃N₄(0001) with 6.0 OH and 6.0 NH per nm²", "β-Si₃N₄(10-10) with 4.5 NH₂ and 4.5 NH per nm²", "θ-TaN(0001), with a full layer of NH in the places of the next N"], "about": "Plane-wave PAW DFT on slabs in the DFT code, with no zero-point terms. A learned potential proposed the structures, r²SCAN+rVV10 converged them, and any other method is a single point on those. This sort of step missed our check against measurements. Against 4 measured apparent activation energies, of silanes with silica's OH and of water with Al–CH₃, with zero-point terms added, r²SCAN+rVV10 was off by 0.27 eV on average (31% of their mean size), and too low in 2. On the same structures the error was 0.26 eV (30%) in HSE06-D3(BJ), 0.28 eV (33%) in rev-vdW-DF2, 0.48 eV (56%) in RPBE. Of 5 differences over 0.3 eV between those cases, r²SCAN+rVV10 had the right sign in 3, and was off by 0.45 eV (55%) on average. One reference was measured in supercritical CO₂, and one is our slope through two measured rates. No barrier of a metal precursor, or on a nitride, was checked. As a rough test of energies, one molecule's ligand exchanges in r²SCAN+rVV10 released this share of a whole cycle's measured heat, which includes the film's condensation: 72% for Al₂O₃. RPBE has no dispersion term, so can put a state that dispersion binds, as it does a large adsorbed molecule, far too high. The methods' agreement is therefore also counted without it."}, {"for": ["diamond(111), with one H on each top C atom"], "about": "Plane-wave PAW DFT on slabs in the DFT code, with no zero-point terms. A learned potential proposed the structures, r²SCAN+rVV10 converged them, and any other method is a single point on those. This sort of step hasn't been checked against measurements. Where 17 of our saddles' energies from the gas were set against experiments, mostly for small molecules on silicon and metals, r²SCAN+rVV10 was off by 0.38 eV on average (70% of their mean size), and too low in 16. On the same structures the error was 0.30 eV (55%) in rev-vdW-DF2, 0.28 eV (51%) in RPBE. RPBE has no dispersion term, so can put a state that dispersion binds, as it does a large adsorbed molecule, far too high. The methods' agreement is therefore also counted without it. A value “on a cluster” is a hybrid's on the slab, corrected to the named method on a cluster that is cut from it, and so isn't independent of that hybrid's."}], "members": [{"member": "4H-SiC(0001), with one H on each top Si atom", "HSE06-D3(BJ)": -0.53, "rev-vdW-DF2": -0.31, "RPBE": 0.17, "ωB97M-V": -0.4}, {"member": "4H-SiC(0001), with one OH on each top Si atom", "r²SCAN+rVV10": -1.13, "HSE06-D3(BJ)": -1.27, "rev-vdW-DF2": -0.84, "RPBE": 0.76, "ωB97M-V": -1.27}, {"member": "AlN(10-10), with one NH₂ on each top Al and one H on each top N", "note": "Its own record lists a doubt.", "r²SCAN+rVV10": -2.24, "HSE06-D3(BJ)": -2.46, "rev-vdW-DF2": -1.87, "RPBE": -0.46, "ωB97M-V": -2.4}, {"member": "AlN(10-10), with one OH on each top Al and one H on each top N", "note": "Its own record lists a doubt.", "r²SCAN+rVV10": -2.44, "HSE06-D3(BJ)": -2.59, "rev-vdW-DF2": -2.05, "RPBE": -0.61, "ωB97M-V": -2.6}, {"member": "GaAs(110), with one OH on each top Ga and one H on each top As", "r²SCAN+rVV10": -1.73, "HSE06-D3(BJ)": -1.86, "rev-vdW-DF2": -1.46, "RPBE": -0.2, "ωB97M-V": -1.87}, {"member": "GaN(0001), with OH on three in four of the top Ga atoms and H₂O on the rest", "note": "Its own record lists a doubt. In its adsorbed state a bond of the surface's own has already changed.", "r²SCAN+rVV10": -2.25, "HSE06-D3(BJ)": -2.41, "rev-vdW-DF2": -1.8, "RPBE": -0.14, "ωB97M-V": -2.4}, {"member": "GaN(10-10), with one NH₂ on each top Ga and one H on each top N", "note": "Its own record lists a doubt.", "r²SCAN+rVV10": -2.46, "HSE06-D3(BJ)": -2.66, "rev-vdW-DF2": -2.06, "RPBE": -0.67, "ωB97M-V": -2.61}, {"member": "Ge(100)-(2×1), with one H on each dimer atom", "r²SCAN+rVV10": -0.56, "HSE06-D3(BJ)": -0.79, "rev-vdW-DF2": -0.46, "RPBE": 0.52, "ωB97M-V": -0.67}, {"member": "Ge(100)-(2×1), with one OH and one H on each dimer, and every OH on the same side of the row", "r²SCAN+rVV10": -1.66, "HSE06-D3(BJ)": -1.77, "rev-vdW-DF2": -1.42, "RPBE": -0.13, "ωB97M-V": -1.87}, {"member": "Ge(100)-(2×1), with one SH and one H on each dimer, and every SH on the same side of the row", "r²SCAN+rVV10": -0.92, "HSE06-D3(BJ)": -1.1, "rev-vdW-DF2": -0.76, "RPBE": 0.36, "ωB97M-V": -1.02}, {"member": "Ge(111), with one H on each top Ge atom", "r²SCAN+rVV10": -0.42, "HSE06-D3(BJ)": -0.66, "rev-vdW-DF2": -0.37, "RPBE": 0.39, "ωB97M-V": -0.48}, {"member": "Si(100)-(2×1), with one H on each dimer atom", "r²SCAN+rVV10": -0.46, "HSE06-D3(BJ)": -0.69, "rev-vdW-DF2": -0.42, "RPBE": 0.52, "ωB97M-V": -0.59}, {"member": "Si(100)-(2×1), with one NH₂ and one H on each dimer, and every NH₂ on the same side of the row", "note": "Its own record lists a doubt. Its largest rise ends at a product far above its lowest.", "r²SCAN+rVV10": -1.81, "HSE06-D3(BJ)": -1.98, "rev-vdW-DF2": -1.58, "RPBE": -0.27, "ωB97M-V": -2.04}, {"member": "Si(100)-(2×1), with one OH and one H on each dimer, and every OH on the same side of the row", "r²SCAN+rVV10": -1.23, "HSE06-D3(BJ)": -1.36, "rev-vdW-DF2": -1.03, "RPBE": 0.28, "ωB97M-V": -1.45}, {"member": "Si(110), with one H on each top Si atom", "r²SCAN+rVV10": -0.37, "HSE06-D3(BJ)": -0.53, "rev-vdW-DF2": -0.35, "RPBE": 0.26, "ωB97M-V": -0.46}, {"member": "Si(111), with one H on each top Si atom", "r²SCAN+rVV10": -0.35, "HSE06-D3(BJ)": -0.57, "rev-vdW-DF2": -0.35, "RPBE": 0.3, "ωB97M-V": -0.44}, {"member": "Si(111), with one OH on each top Si atom", "r²SCAN+rVV10": -1.16, "HSE06-D3(BJ)": -1.17, "rev-vdW-DF2": -0.97, "RPBE": 0.71, "ωB97M-V": -1.25}, {"member": "Si₀.₅Ge₀.₅(100), with OH on each dimer's Si and H on its Ge, on alternate sides of the row", "r²SCAN+rVV10": -1.19, "HSE06-D3(BJ)": -1.34, "rev-vdW-DF2": -1.03, "RPBE": 0.05, "ωB97M-V": -1.34}, {"member": "Si₀.₅Ge₀.₅(100)-(2×1), with one H on each dimer atom", "r²SCAN+rVV10": -0.47, "HSE06-D3(BJ)": -0.69, "rev-vdW-DF2": -0.42, "RPBE": 0.4, "ωB97M-V": -0.57}, {"member": "TiN(111), with a full layer of NH in the places of the next N", "r²SCAN+rVV10": -1.55, "rev-vdW-DF2": -1.32, "RPBE": 0.4}, {"member": "TiN(111), with a full layer of O in the places of the next N, and H on one O in three", "note": "Its own record lists a doubt.", "r²SCAN+rVV10": -1.36, "rev-vdW-DF2": -1.14, "RPBE": 0.2}, {"member": "aminated monoclinic HfO₂(001), with 3.8 bridging NH₂ and 3.8 bridging OH per nm²", "r²SCAN+rVV10": -2.4, "HSE06-D3(BJ)": -2.65, "rev-vdW-DF2": -1.95, "RPBE": -0.31, "ωB97M-V": -2.6}, {"member": "amorphous Al₂O₃ with 7.2 OH per nm²", "note": "Its own record lists a doubt. In its adsorbed state a bond of the surface's own has already changed. It lies at whichever site of one amorphous patch its own search chose, so a difference from another member can be that of their sites.", "r²SCAN+rVV10": -2.57, "HSE06-D3(BJ)": -2.72, "rev-vdW-DF2": -2.13, "RPBE": -0.43, "ωB97M-V": -2.79}, {"member": "amorphous HfO₂ with 6.7 OH per nm²", "note": "It lies at whichever site of one amorphous patch its own search chose, so a difference from another member can be that of their sites.", "r²SCAN+rVV10": -2.85, "HSE06-D3(BJ)": -3.03, "rev-vdW-DF2": -2.37, "RPBE": -0.95, "ωB97M-V": -3.01}, {"member": "amorphous InGaZnO₄ with 6.9 OH per nm²", "note": "It lies at whichever site of one amorphous patch its own search chose, so a difference from another member can be that of their sites.", "r²SCAN+rVV10": -2.75, "HSE06-D3(BJ)": -2.83, "rev-vdW-DF2": -2.27, "RPBE": -0.81, "ωB97M-V": -2.91}, {"member": "amorphous SiO₂ with 4.1 OH per nm²", "note": "It lies at whichever site of one amorphous patch its own search chose, so a difference from another member can be that of their sites.", "r²SCAN+rVV10": -1.25, "HSE06-D3(BJ)": -1.34, "rev-vdW-DF2": -1.02, "RPBE": 0.07, "ωB97M-V": -1.32}, {"member": "amorphous Si₃N₄ with 4.3 NH₂ and 4.3 NH per nm²", "note": "Its own record lists a doubt. It lies at whichever site of one amorphous patch its own search chose, so a difference from another member can be that of their sites.", "r²SCAN+rVV10": -2.07, "HSE06-D3(BJ)": -2.35, "rev-vdW-DF2": -1.84, "RPBE": -0.34, "ωB97M-V": -2.29}, {"member": "diamond(111), with one H on each top C atom", "r²SCAN+rVV10": -0.4, "HSE06-D3(BJ)": -0.51, "rev-vdW-DF2": -0.34, "RPBE": 0.2, "ωB97M-V on a cluster": -0.48}, {"member": "dried amorphous SiO₂, with strained, exposed Si and 1.4 free OH per nm²", "note": "Its own record lists a doubt. It lies at whichever site of one amorphous patch its own search chose, so a difference from another member can be that of their sites.", "r²SCAN+rVV10": -1.23, "HSE06-D3(BJ)": -1.35, "rev-vdW-DF2": -1.0, "RPBE": 0.16, "ωB97M-V": -1.31}, {"member": "hydroxylated MgO(111), with 13.1 bridging OH per nm²", "r²SCAN+rVV10": -2.52, "HSE06-D3(BJ)": -2.96, "rev-vdW-DF2": -2.24, "RPBE": -0.66, "ωB97M-V": -2.65}, {"member": "hydroxylated anatase TiO₂(001), with 4.7 terminal OH per nm²", "note": "Its own record lists a doubt.", "r²SCAN+rVV10": -1.84, "HSE06-D3(BJ)": -1.78, "rev-vdW-DF2": -1.2, "RPBE": 1.08, "ωB97M-V": -2.0}, {"member": "hydroxylated bixbyite In₂O₃(111), with 3.4 bridging OH per nm²", "note": "Its own record lists a doubt. In its adsorbed state a bond of the surface's own has already changed.", "r²SCAN+rVV10": -3.09, "HSE06-D3(BJ)": -3.31, "rev-vdW-DF2": -2.41, "RPBE": -0.75, "ωB97M-V": -3.3}, {"member": "hydroxylated bixbyite Y₂O₃(111), with 3.1 bridging OH per nm²", "note": "Its own record lists a doubt. In its adsorbed state a bond of the surface's own has already changed.", "r²SCAN+rVV10": -3.66, "HSE06-D3(BJ)": -3.93, "rev-vdW-DF2": -3.12, "RPBE": -1.68, "ωB97M-V": -3.83}, {"member": "hydroxylated hexagonal La₂O₃(0001), with 10.0 OH per nm²", "note": "Its own record lists a doubt. In its adsorbed state a bond of the surface's own has already changed.", "r²SCAN+rVV10": -3.93, "HSE06-D3(BJ)": -4.27, "rev-vdW-DF2": -3.45, "RPBE": -1.84, "ωB97M-V": -4.02}, {"member": "hydroxylated monoclinic HfO₂(-111), with 2.3 terminal OH and 2.3 bridging OH per nm²", "note": "Its own record lists a doubt. In its adsorbed state a bond of the surface's own has already changed.", "r²SCAN+rVV10": -3.01, "HSE06-D3(BJ)": -3.21, "rev-vdW-DF2": -2.45, "RPBE": -0.46, "ωB97M-V": -3.18}, {"member": "hydroxylated monoclinic HfO₂(001), with 7.6 bridging OH per nm²", "note": "Its own record lists a doubt. Its path starts with one bond already parted, for which no saddle was located.", "r²SCAN+rVV10": -2.85, "HSE06-D3(BJ)": -3.06, "rev-vdW-DF2": -2.35, "RPBE": -0.53, "ωB97M-V": -3.09}, {"member": "hydroxylated monoclinic ZrO₂(-111), with 4.5 bridging OH per nm²", "note": "In its adsorbed state a bond of the surface's own has already changed.", "r²SCAN+rVV10": -3.46, "HSE06-D3(BJ)": -3.88, "rev-vdW-DF2": -2.94, "RPBE": -1.32, "ωB97M-V": -3.7}, {"member": "hydroxylated monoclinic ZrO₂(001), with 7.5 bridging OH per nm²", "note": "Its own record lists a doubt. Its path starts with one bond already parted, for which no saddle was located.", "r²SCAN+rVV10": -2.75, "HSE06-D3(BJ)": -2.99, "rev-vdW-DF2": -2.29, "RPBE": -0.59, "ωB97M-V": -2.97}, {"member": "hydroxylated rutile SnO₂(110), with 4.7 terminal OH and 4.7 bridging OH per nm²", "note": "Its own record lists a doubt.", "r²SCAN+rVV10": -1.91, "HSE06-D3(BJ)": -2.13, "rev-vdW-DF2": -1.42, "RPBE": -0.27}, {"member": "hydroxylated wurtzite ZnO(0001), with 5.6 bridging OH per nm²", "note": "Its own record lists a doubt. Its path starts with a bond already parted, so its barrier may be only a later part's. ", "r²SCAN+rVV10": -3.61, "HSE06-D3(BJ)": -3.94, "rev-vdW-DF2": -3.2, "RPBE": -2.12, "ωB97M-V": -3.76}, {"member": "hydroxylated α-Al₂O₃(0001), with 15.3 bridging OH per nm²", "note": "Its own record lists a doubt.", "r²SCAN+rVV10": -2.66, "HSE06-D3(BJ)": -2.94, "rev-vdW-DF2": -2.35, "RPBE": -0.6, "ωB97M-V": -2.85}, {"member": "hydroxylated α-Al₂O₃(1-102), with 4.1 terminal OH and 4.1 bridging OH per nm²", "note": "Its own record lists a doubt. In its adsorbed state a bond of the surface's own has already changed. Its barrier is out of a deeper well, in which a bond has already changed. ", "r²SCAN+rVV10": -3.04, "HSE06-D3(BJ)": -3.28, "rev-vdW-DF2": -2.52, "RPBE": -0.65, "ωB97M-V": -3.19}, {"member": "hydroxylated β-Ga₂O₃(010), with 5.8 terminal OH and 5.8 bridging OH per nm²", "note": "Its own record lists a doubt. Its largest rise ends at a product far above its lowest.", "r²SCAN+rVV10": -2.58, "HSE06-D3(BJ)": -2.69, "rev-vdW-DF2": -2.18, "RPBE": -0.87, "ωB97M-V": -2.67}, {"member": "zinc-blende ZnS(110), with one H₂S for each top Zn, a third of them split into SH and H", "r²SCAN+rVV10": -1.07, "HSE06-D3(BJ)": -1.26, "rev-vdW-DF2": -0.89, "RPBE": 0.22, "ωB97M-V": -1.18}, {"member": "α-cristobalite SiO₂(101) with 2.4 OSiMe₃ and 2.4 OH per nm²", "r²SCAN+rVV10": -0.97, "HSE06-D3(BJ)": -1.08, "rev-vdW-DF2": -0.73, "RPBE": 1.27, "ωB97M-V": -1.13}, {"member": "α-cristobalite SiO₂(101) with 4.9 NH₂ per nm²", "r²SCAN+rVV10": -1.72, "HSE06-D3(BJ)": -1.81, "rev-vdW-DF2": -1.43, "RPBE": -0.05, "ωB97M-V": -1.85}, {"member": "α-cristobalite SiO₂(101) with 4.9 single silanols per nm²", "r²SCAN+rVV10": -1.19, "HSE06-D3(BJ)": -1.22, "rev-vdW-DF2": -0.92, "RPBE": 0.2, "ωB97M-V": -1.24}, {"member": "α-quartz SiO₂(0001) with 9.7 geminal silanols per nm²", "note": "Its own record lists a doubt. Its path starts with a bond already parted, so its barrier may be only a later part's.", "r²SCAN+rVV10": -1.2, "HSE06-D3(BJ)": -1.16, "rev-vdW-DF2": -0.83, "RPBE": 0.47, "ωB97M-V": -1.33}, {"member": "α-quartz SiO₂(10-10) with 7.6 vicinal silanols per nm²", "note": "Its own record lists a doubt.", "r²SCAN+rVV10": -1.02, "HSE06-D3(BJ)": -1.07, "rev-vdW-DF2": -0.78, "RPBE": 0.25, "ωB97M-V": -1.06}, {"member": "β-Si₃N₄(0001) with 6.0 NH₂ and 6.0 NH per nm²", "note": "Its own record lists a doubt. A deeper minimum, in which a bond had already parted, isn't counted. Its largest rise ends at a product far above its lowest. ", "r²SCAN+rVV10": -1.35, "HSE06-D3(BJ)": -1.53, "rev-vdW-DF2": -1.13, "RPBE": -0.07, "ωB97M-V": -1.43}, {"member": "β-Si₃N₄(0001) with 6.0 OH and 6.0 NH per nm²", "note": "Its own record lists a doubt. ", "r²SCAN+rVV10": -1.03, "HSE06-D3(BJ)": -1.15, "rev-vdW-DF2": -0.81, "RPBE": 0.29, "ωB97M-V": -1.12}, {"member": "β-Si₃N₄(10-10) with 4.5 NH₂ and 4.5 NH per nm²", "r²SCAN+rVV10": -2.13, "HSE06-D3(BJ)": -2.34, "rev-vdW-DF2": -1.86, "RPBE": -0.81, "ωB97M-V": -2.27}, {"member": "θ-TaN(0001), with a full layer of NH in the places of the next N", "note": "Its own record lists a doubt.", "r²SCAN+rVV10": -1.57, "rev-vdW-DF2": -1.11, "RPBE": 0.61}]}, {"quantity": "the reaction energy, in eV"}]}